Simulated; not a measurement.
{"formula": "Ba2FeS3", "space_group": "Pnma", "property": "band gap", "method": {"name": "HSE06, without phonons or spin–orbit coupling", "program": "dft", "known_error": "In our tests on 44 magnetic insulators of 3d metals, HSE06 missed the measured gap, mostly an edge of absorption, by 0.7 eV on average, and was usually too wide."}, "notes": ["Whether the gap is direct is judged in the zone of the magnetic cell, which is twice as large as the crystal's primitive cell and folds its bands.", "HSE06 can open a false gap in a magnetic chalcogenide, pnictide or intermetallic compound of V, Cr, Fe, Co or Ni that is really a metal, or make a real gap far too wide: in one of our tests three times the measured one.", "The remaining notes are on the crystal's structure and ground state.", "r²SCAN's large moments can open a gap in a chalcogenide or pnictide of Fe, Co or Ni that is really a metal, as FeSe is, though a real gap may also be over twice as wide.", "r²SCAN+rVV10 can choose the wrong magnetic order, or give one to a crystal that really has none.", "r²SCAN puts the magnetic metals Cr, Fe and Co too low in energy beside many of their compounds, so this crystal's energy above the hull may be too high."], "structure": {"cell": {"a": 12.132, "b": 4.218, "c": 12.316}, "sites": [["Ba", "4c", 0.0109, 0.25, 0.1735], ["Ba", "4c", 0.1737, 0.25, 0.5232], ["Fe", "4c", 0.2562, 0.25, 0.8032], ["S", "4c", 0.1357, 0.25, 0.9474], ["S", "4c", 0.2723, 0.25, 0.2171], ["S", "4c", 0.4394, 0.25, 0.8598]], "relaxed_in": "r²SCAN+rVV10", "starting_structure": "a calculated one from the Open Quantum Materials Database"}, "values": {"band_gap_eV": 2.46, "gap_type": "direct", "least_direct_gap_eV": 2.46}, "ground_state": {"method": "r²SCAN+rVV10", "program": "dft", "energy_above_hull_meV_per_atom": 10, "band_gap_eV": 0.78, "magnetic_order": "antiferromagnetic"}, "run_times": {"this_property": ["HSE06 single point with band energies (48 atoms, 4 k-points, bands at 7 k-points, spin-polarised): 2.2 min on 32 vCPUs (AMD EPYC)."]}}